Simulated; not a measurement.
{"formula": "Sn6P2Se3S", "space_group": "C2/m", "property": "Bader charges", "method": {"name": "r²SCAN+rVV10, with Bader's analysis of the density", "program": "our DFT code", "known_error": "In our tests on over 100 crystals, our DFT code's and VASP's mean charges of an element differed by 0.01 e in the median, and by about 0.3 e at most, in perchlorates, where our DFT code's match a calculation with all the electrons."}, "notes": ["Sites are numbered by element in the order of the structure's list, and are given only where an element's atoms differ by 0.05 e or more.", "A Bader charge is not an oxidation state: in a salt it's usually smaller, and in an alloy it also counts how the atoms share the space.", "Our own script averages the atoms' charges, and gives any maximum of the density on a bond between two like atoms of a non-metal or metalloid to those atoms.", "Electrons between the atoms, as in an electride, count as an atom's unless the density has a maximum there.", "The values leave out spin–orbit coupling."], "structure": {"cell": {"a": 17.988, "b": 4.043, "c": 8.235, "beta": 103.88}, "sites": [["Sn", "4i", 0.1679, 0, 0.5979], ["Sn", "4i", 0.1731, 0, 0.0704], ["Sn", "4i", 0.4941, 0, 0.2528], ["P", "4i", 0.334, 0, 0.1665], ["Se", "2a", 0, 0, 0], ["Se", "4i", 0.3322, 0, 0.6674], ["S", "2c", 0, 0, 0.5]], "relaxed_in": "r²SCAN+rVV10", "starting_structure": "a calculated one from the Alexandria database"}, "values": {"mean_charges_e": {"Sn": 0.93, "P": -0.99, "Se": -0.86, "S": -1.02}, "charges_of_unlike_sites_e": {"Sn1": 0.93, "Sn2": 0.89, "Sn3": 0.97}, "mean_basin_volumes_Å3": {"Sn": 21.7, "P": 24.8, "Se": 28.4, "S": 25.6}}, "ground_state": {"method": "r²SCAN+rVV10", "program": "our DFT code", "energy_above_hull_meV_per_atom": 76, "magnetic_order": "none"}, "run_times": {"this_property": ["Our DFT code, r²SCAN+rVV10 single point with Bader charges (12 atoms, 288 k-points): 23 s on 16 vCPUs (AMD EPYC)."]}}